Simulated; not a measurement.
{"formula": "RhIr2", "space_group": "P4/mmm", "property": "electric field gradients and quadrupole couplings", "method": {"name": "r²SCAN", "program": "dft", "known_error": "These runs use's own PAW data, which differ from the ground state's."}, "notes": ["The gradients are for atoms at rest. Vzz is the tensor's principal value of largest size. A coupling is the size of eQVzz/h, for the isotope's tabulated quadrupole moment Q (Stone, IAEA, INDC(NDS)-0833, 2021). A site's number counts its element's sites in the structure's order.", "Spin–orbit coupling is left out, which can move the gradients at and beside Ir. In our tests it moved some heavy elements' by next to nothing, and Bi's in Bi₂Se₃ by over half."], "caution": "Some of these results are doubtful; see the notes after them.", "values": {"sites": {"Rh": {"Vzz_1e21_V_per_m2": -0.51, "asymmetry": 0.0}, "Ir1": {"Vzz_1e21_V_per_m2": -0.44, "asymmetry": 0.0, "Vzz_axis": "along c", "isotope": "191Ir", "quadrupole_coupling_size_MHz": 8.62, "highest_NQR_line_MHz": 4.31}, "Ir2": {"Vzz_1e21_V_per_m2": 1.48, "asymmetry": 0.0, "Vzz_axis": "along c", "isotope": "191Ir", "quadrupole_coupling_size_MHz": 29.2, "highest_NQR_line_MHz": 14.6}, "Ir3": {"Vzz_1e21_V_per_m2": 0.84, "asymmetry": 0.0, "Vzz_axis": "along c", "isotope": "191Ir", "quadrupole_coupling_size_MHz": 16.6, "highest_NQR_line_MHz": 8.31}}}, "structure": {"cell": {"a": 2.707, "c": 11.491}, "sites": [["Rh", "2g", 0, 0, 0.3344], ["Ir", "1a", 0, 0, 0], ["Ir", "1d", 0.5, 0.5, 0.5], ["Ir", "2h", 0.5, 0.5, 0.1663]], "relaxed_in": "r²SCAN", "starting_structure": "a calculated one from the Alexandria database"}, "ground_state": {"method": "r²SCAN", "program": "dft", "energy_above_hull_meV_per_atom": 13, "magnetic_order": "none"}, "notes_on_the_results": {"notes": ["At Ir2, a coarser mesh of k-points changes the gradient by 5%.", "At Ir3, a coarser mesh of k-points changes the gradient by 19%.", "By Löwdin's projections in the DFT code, Ir1's d orbitals hold 7.84 electrons, and dxy + dx²−y² − (dxz + dyz)/2 − dz² is +0.01, with z along the axis of Vzz; Ir2's d orbitals hold 7.84 electrons, and dxy + dx²−y² − (dxz + dyz)/2 − dz² is −0.02, with z along the axis of Vzz; Ir3's d orbitals hold 7.85 electrons, and dxy + dx²−y² − (dxz + dyz)/2 − dz² is −0.01, with z along the axis of Vzz. These counts move charge from anions to cations, so they compare only between sites with like neighbours, and to about 0.03 electron. A positive imbalance makes Vzz more positive, but uneven p orbitals, which aren't counted, often outweigh it.", "The gradient at Ir1, Ir2 and Ir3 is less sure than the known error says.", "At Rh, a coarser mesh of k-points may change the gradient by up to a quarter, or by 0.04 × 10²¹ V/m² where it is small.", "The remaining notes are on the crystal's structure and ground state.", "The crystal lies 13 meV per atom above another structure of this formula, one from Alexandria in space group Immm."]}, "run_times": {"this_property": ["r²SCAN single point with electric field gradients (6 atoms, 4,410 k-points): 97 s on 4 vCPUs (Intel Xeon).", "r²SCAN single point with electric field gradients on a coarser k-mesh as a check (6 atoms, 2,312 k-points): 30 s on 4 vCPUs (Intel Xeon).", "r²SCAN single point (6 atoms, 972 k-points): 16 s on 4 vCPUs (Intel Xeon).", "Together these used 9.5 vCPU-minutes."]}}